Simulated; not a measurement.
{"formula": "YScZr2", "space_group": "Amm2", "property": "relaxed structure and formation energy", "method": {"name": "r²SCAN", "program": "dft", "known_error": "On alloys and other crystals with few anions or none in our tests, it missed measured formation enthalpies by 0.05 eV per atom and volumes by 1.5% on average. Its competing phases and elements may have used any of our builds. Put on one zero, their energies agreed within 0.13 meV per atom in nine of ten, but about one magnetic run in fifty ended in another state."}, "notes": ["A learned potential took the relaxation's first steps, and DFT finished it. No distortion of lower symmetry was looked for, except any that an order of spins or orbitals brings, so the crystal may be unstable against one.", "The hull is built from a list of measured and predicted phases of these elements, in the same method. Most of those were relaxed by a learned potential and then loosely by DFT, which in a few left the potential's cell as it was.", "In our tests the cohesive energies of 22 transition metals missed by 0.4 eV per atom on average, and a compound carries its elements' errors in proportion.", "The states at the Fermi level are averaged over about 0.1 eV.", "A label such as Zr1 counts that element's sites, in the structure's order.", "The formation energy is relative to hcp Y (ferromagnetic in r²SCAN, unlike the real metal; the moments lower that metal by about 40 meV per Y atom), hcp Sc (ferromagnetic in r²SCAN, unlike the real metal; the moments lower that metal by about 40 meV per Sc atom) and ω-Zr (lower in r²SCAN than its usual form).", "Our list of phases has no other structure of this formula, so none was compared."], "structure": {"cell": {"a": 5.124, "b": 3.302, "c": 12.212}, "sites": [["Y", "2a", 0, 0, 0], ["Sc", "2b", 0.5, 0, 0.3526], ["Zr", "2a", 0, 0, 0.7344], ["Zr", "2b", 0.5, 0, 0.6314]], "relaxed_in": "r²SCAN", "before_relaxation": {"source": "a calculated one from the Alexandria database", "space_group": "Amm2", "cell": {"a": 5.136, "b": 3.289, "c": 12.156}, "sites": [["Y", "2a", 0, 0, 0], ["Sc", "2b", 0.5, 0, 0.3514], ["Zr", "2a", 0, 0, 0.7346], ["Zr", "2b", 0.5, 0, 0.6285]]}}, "values": {"formation_energy_eV_per_atom": 0.049, "energy_above_hull_meV_per_atom": 60, "cohesive_energy_eV_per_atom": 4.83, "band_gap_eV": 0.0, "states_at_fermi_level_per_eV_per_atom": 0.93, "unenhanced_sommerfeld_coefficient_mJ_per_K2_per_mol_of_atoms": 2.19, "density_g_per_cm3": 5.09, "volume_Å3_per_atom": 25.82, "magnetic_order": "none", "dimensions_of_bonding": 3, "is_polar": true, "nearest_neighbours_Å": {"Zr–Zr": 2.85, "Sc–Zr": 3.17, "Y–Zr": 3.24}, "neighbours": {"Y": "7 Zr (1 at 3.24, 2 at 3.30 and 4 at 3.44 Å), 2 Y at 3.30 Å and 4 Sc at 3.54 Å", "Sc": "7 Zr (2 at 3.17, 4 at 3.37 and 1 at 3.41 Å), 2 Sc at 3.30 Å and 4 Y at 3.54 Å", "Zr1": "4 Zr (2 at 2.85 and 2 at 3.30 Å, the nearest two 128° apart), 3 Y (1 at 3.24 and 2 at 3.30 Å) and 4 Sc at 3.37 Å", "Zr2": "4 Zr (2 at 2.85 and 2 at 3.30 Å), 3 Sc (2 at 3.17 and 1 at 3.41 Å) and 4 Y at 3.44 Å"}, "lowest_mixture_of_other_formulas": [{"formula": "ScZr8", "space_group": "P6/mmm", "share_of_atoms": 0.562, "formation_energy_eV_per_atom": -0.02, "structure_is_by_analogy": true}, {"formula": "Y", "share_of_atoms": 0.25}, {"formula": "Sc", "share_of_atoms": 0.188}], "energy_above_that_mixture_meV_per_atom": 60}, "notes_on_the_results": {"notes": ["No lower state came from starting with parallel or opposed spins. The first, coarse run had moments, which died in the relaxation."]}, "run_times": {"relaxation_and_ground_state": ["The learned potential PET-MAD, first guess at the structure, which DFT may not use (4 atoms): 13 s on 4 vCPUs (Intel Xeon).", "r²SCAN single point, 17 runs: from 6 s (4 atoms, 360 k-points, light settings) to 28 s (8 atoms, 200 k-points, spin-polarised, light settings) on 4 vCPUs (AMD EPYC), summing to 3.8 min.", "r²SCAN single point (8 atoms, 192 k-points, spin-polarised, light settings): 7 s on 16 vCPUs (AMD EPYC).", "r²SCAN relaxation, 3 runs (4 atoms): from 11 s to 21 s (both of those: 360 k-points, spin-polarised, 7 steps) on 16 vCPUs, summing to 43 s.", "r²SCAN single point with band energies (4 atoms, 480 k-points, bands at 374 k-points): 14 s on 4 vCPUs (AMD EPYC).", "Together these used 30 vCPU-minutes."]}}